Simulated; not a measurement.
{"formula": "C32H24Br4N8O10Zn", "space_group": "P-1", "property": "refractive index and optical absorption", "method": {"name": "r²SCAN+rVV10 by independent particles, moved to HSE06's gap, without excitons, local fields, phonons or spin–orbit coupling", "program": "dft", "known_error": "In our tests on 54 crystals with direct gaps over 1.2 eV, it missed the refractive index measured below the gap by 3% on average, while Abbe numbers were about a quarter too high, and absorption near the edge was often only half the measured."}, "notes": ["Local fields would lower the index and the absorption most for light polarised perpendicular to its chains.", "The onsets share the error of HSE06's gap. In our tests on 150 semiconductors to which it gave 1 to 4 eV, HSE06 missed the measured gap by 0.3 eV on average, and was up to about 1 eV too narrow in ionic ones.", "Coordinates of k are in the reciprocal axes of the conventional cell.", "The remaining notes are on the crystal's structure and ground state.", "The gap in r²SCAN+rVV10 is typically 20 to 30% too narrow, by our tests."], "structure": {"cell": {"a": 7.924, "b": 10.64, "c": 11.462, "alpha": 62.13, "beta": 77, "gamma": 83.96}, "sites": [["Zn", "1a", 0, 0, 0], ["C", "2i", 0.0091, 0.9624, 0.3971], ["C", "2i", 0.014, 0.5666, 0.6845], ["C", "2i", 0.0195, 0.9224, 0.285], ["C", "2i", 0.0986, 0.6738, 0.6869], ["C", "2i", 0.1063, 0.49, 0.6198], ["C", "2i", 0.1404, 0.0649, 0.5038], ["C", "2i", 0.1504, 0.0262, 0.4018], ["C", "2i", 0.1524, 0.2777, 0.9497], ["C", "2i", 0.1671, 0.4575, 0.2522], ["C", "2i", 0.2698, 0.7018, 0.6218], ["C", "2i", 0.2784, 0.527, 0.5581], ["C", "2i", 0.2797, 0.3755, 0.9147], ["C", "2i", 0.3281, 0.1664, 0.8369], ["C", "2i", 0.4223, 0.5399, 0.1906], ["C", "2i", 0.4396, 0.3648, 0.8385], ["C", "2i", 0.4637, 0.259, 0.7967], ["O", "2i", 0.0421, 0.9868, 0.815], ["O", "2i", 0.0888, 0.8064, 0.3012], ["O", "2i", 0.2146, 0.8675, 0.0493], ["O", "2i", 0.261, 0.5567, 0.253], ["O", "2i", 0.2809, 0.7112, 0.915], ["N", "2i", 0.1762, 0.1737, 0.9131], ["N", "2i", 0.2618, 0.3865, 0.1948], ["N", "2i", 0.36, 0.6312, 0.5574], ["N", "2i", 0.4267, 0.4384, 0.1564], ["H", "2i", 0.0308, 0.7336, 0.738], ["H", "2i", 0.0469, 0.4033, 0.6188], ["H", "2i", 0.0274, 0.2811, 0.0104], ["H", "2i", 0.1783, 0.8192, 0.1485], ["H", "2i", 0.2433, 0.7973, 0.0153], ["H", "2i", 0.2557, 0.7929, 0.8353], ["H", "2i", 0.2556, 0.4563, 0.9484], ["H", "2i", 0.3388, 0.7854, 0.6208], ["H", "2i", 0.3551, 0.4685, 0.5082], ["H", "2i", 0.3402, 0.0817, 0.8083], ["H", "2i", 0.3882, 0.6683, 0.8868], ["H", "2i", 0.4154, 0.7525, 0.2642], ["Br", "2i", 0.3226, 0.1608, 0.5111], ["Br", "2i", 0.3529, 0.0552, 0.2683]], "relaxed_in": "r²SCAN+rVV10", "starting_structure": "a measured one from the Crystallography Open Database"}, "values": {"refractive_index_at_long_wavelengths": 1.86, "electronic_permittivity": 3.45, "refractive_index_at_589_nm": 1.93, "refractive_index_at_589_nm_by_polarisation": {"at 52° from c": 1.61, "at 29° from b": 1.97, "at 26° from a": 2.16}, "birefringence_at_long_wavelengths": 0.462, "birefringence_at_589_nm": 0.553, "abbe_number": 15, "onset_of_direct_absorption_at_1_per_μm_eV": 3.76, "onset_above_band_gap_eV": 0.5, "onset_of_direct_absorption_at_10_per_μm_eV": 3.83, "direct_absorption_at_589_nm_per_μm": 0, "efficiency_of_an_ideal_solar_cell_0.5_μm_thick_by_direct_absorption_percent": 1.3}, "ground_state": {"method": "r²SCAN+rVV10", "program": "dft", "energy_above_hull_meV_per_atom": 301, "magnetic_order": "none"}, "notes_on_the_results": {"notes": ["Every transition is moved up by 0.80 eV, which makes the least direct gap 3.27 eV, as in HSE06. That is also its band gap, to within 0.02 eV.", "The transition across r²SCAN+rVV10's least direct gap, at the zone-boundary point k = (0.5, 0, 0), is weak: its Kane energy 2|p|²/m is 0.06 eV, as a mean over polarisations. The first transition at that point whose mean Kane energy is 1 eV or more lies 0.65 eV higher.", "Direct absorption that is under 1 per μm, but can still matter in a thick piece, begins at the least direct gap of 3.27 eV.", "Some polarisation reaches 1 per μm at 3.27 eV, and at 4.17 eV all of them do, a spread of 0.90 eV. The first polarisation lies at 32° from a and the last at 34° from c, 81° apart. In between, the strongest absorption falls back to 0.97 per μm, at 3.40 eV.", "Up to 10 eV, the mean ε₂, smoothed by 0.1 eV, has 5 peaks, of which the lowest in energy and the most prominent are 3.4 at 4.1 eV, 3.5 at 4.9 eV, 3.1 at 6.2 eV and 2.3 at 7.4 eV.", "The remaining notes are on the crystal's structure and ground state.", "Its volume ends 6% smaller than in the measured structure from which it began. The calculation leaves out thermal and zero-point expansion."]}, "run_times": {"this_property": ["HSE06 single point with band energies (79 atoms, 12 k-points, bands at 7 k-points): 63 s on 32 vCPUs (AMD EPYC).", "r²SCAN+rVV10 single point with independent-particle optics (79 atoms, 36 k-points, 343 bands, k·p interpolation between the k-points): 2.8 min on 16 vCPUs (AMD EPYC).", "r²SCAN+rVV10 single point with independent-particle optics (79 atoms, 36 k-points, 1 k-point for the optics, 103 empty bands): 62 s on 16 vCPUs (AMD EPYC).", "Together these used 95 vCPU-minutes."]}}